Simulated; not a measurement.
{"series": "recombinative desorption, as a guest atom changes (reaction: Cl* + H* → HCl(g); crystal: Ge; face: (001)-2×1; cover of the other sites: H; at neighbouring atoms of two dimers in one row (Ge–Cl and Ge–H))", "what_changes": "a guest atom", "about": "These values are gathered from the members' own records, and the series may have further members that aren't given here. A pair of members is compared in the methods that have both. The methods disagree on it if two put it in opposite orders, each by more than any stated margin, and it's otherwise too close to tell if one is within that margin. Signs are counted likewise. A percentage is null where the mean size is within the margin. Agreement between methods doesn't show that they're right.", "quantities": [{"quantity": "the largest rise on the whole way from the reactants to the products, any desorption included, in eV", "methods_and_checks": [{"for": ["none", "with one B atom as the first atom's partner in its dimer"], "about": "Plane-wave PAW DFT on slabs in the DFT code, with no zero-point terms. A learned potential proposed the structures, r²SCAN+rVV10 converged them, and any other method is a single point on those. This sort of step missed our check against measurements. Against 6 measured barriers to the desorption of H₂ from Si, Ge and diamond, and of HCl and HBr from Ge, with zero-point terms added and the lowest of our mechanisms for each, r²SCAN+rVV10 was off by 0.33 eV on average (15% of their mean size), and too high in 4. On the same structures the error was 0.34 eV (15%) in HSE06-D3(BJ), 0.43 eV (19%) in rev-vdW-DF2, 0.49 eV (21%) in RPBE. Of 8 differences over 0.3 eV between those cases, r²SCAN+rVV10 had the right sign in 8, and was off by 0.63 eV (39%) on average. Most of the references rest on desorption peaks with an assumed prefactor, and are uncertain by about 15%. The largest misses, on diamond, are each for one mechanism. RPBE has no dispersion term, so can put a state that dispersion binds, as it does a large adsorbed molecule, far too high. The methods' agreement is therefore also counted without it. A value “on a cluster” is a hybrid's on the slab, corrected to the named method on a cluster that is cut from it, and so isn't independent of that hybrid's."}, {"for": ["with one As atom as the first atom's partner in its dimer", "with one C atom as the first atom's partner in its dimer", "with one Ga atom as the first atom's partner in its dimer", "with one P atom as the first atom's partner in its dimer", "with one Sb atom as the first atom's partner in its dimer", "with one Sn atom as the first atom's partner in its dimer"], "about": "Plane-wave PAW DFT on slabs in the DFT code, with no zero-point terms. A learned potential proposed the structures, r²SCAN+rVV10 converged them, and any other method is a single point on those. This sort of step missed our check against measurements. Against 6 measured barriers to the desorption of H₂ from Si, Ge and diamond, and of HCl and HBr from Ge, with zero-point terms added and the lowest of our mechanisms for each, r²SCAN+rVV10 was off by 0.33 eV on average (15% of their mean size), and too high in 4. On the same structures the error was 0.34 eV (15%) in HSE06-D3(BJ), 0.43 eV (19%) in rev-vdW-DF2, 0.49 eV (21%) in RPBE. Of 8 differences over 0.3 eV between those cases, r²SCAN+rVV10 had the right sign in 8, and was off by 0.63 eV (39%) on average. Most of the references rest on desorption peaks with an assumed prefactor, and are uncertain by about 15%. The largest misses, on diamond, are each for one mechanism. RPBE has no dispersion term, so can put a state that dispersion binds, as it does a large adsorbed molecule, far too high. The methods' agreement is therefore also counted without it."}], "members": [{"member": "none", "note": "No saddle was found.", "r²SCAN+rVV10": 2.36, "HSE06-D3(BJ)": 2.35, "rev-vdW-DF2": 1.92, "RPBE": 1.66, "ωB97M-V on a cluster": 2.46}, {"member": "with one As atom as the first atom's partner in its dimer", "note": "No saddle was found.", "r²SCAN+rVV10": 2.3, "HSE06-D3(BJ)": 2.28, "rev-vdW-DF2": 1.85, "RPBE": 1.57}, {"member": "with one B atom as the first atom's partner in its dimer", "note": "No saddle was found.", "r²SCAN+rVV10": 2.22, "HSE06-D3(BJ)": 2.27, "rev-vdW-DF2": 1.77, "RPBE": 1.51, "ωB97M-V on a cluster": 2.44}, {"member": "with one C atom as the first atom's partner in its dimer", "note": "No path was found."}, {"member": "with one Ga atom as the first atom's partner in its dimer", "note": "No saddle was found.", "r²SCAN+rVV10": 2.19, "HSE06-D3(BJ)": 2.17, "rev-vdW-DF2": 1.75, "RPBE": 1.48}, {"member": "with one P atom as the first atom's partner in its dimer", "note": "No saddle was found.", "r²SCAN+rVV10": 2.25, "HSE06-D3(BJ)": 2.24, "rev-vdW-DF2": 1.82, "RPBE": 1.54}, {"member": "with one Sb atom as the first atom's partner in its dimer", "note": "No saddle was found.", "r²SCAN+rVV10": 2.33, "HSE06-D3(BJ)": 2.31, "rev-vdW-DF2": 1.88, "RPBE": 1.6}, {"member": "with one Sn atom as the first atom's partner in its dimer", "note": "No saddle was found.", "r²SCAN+rVV10": 2.29, "HSE06-D3(BJ)": 2.28, "rev-vdW-DF2": 1.85, "RPBE": 1.58}], "agreement": {"margin": 0.03, "all methods but RPBE and ωB97M-V on a cluster": {"on_each_member's_sign": {"agree": 7, "disagree": 0}, "on_each_pair's_order": {"agree": 11, "disagree": 0, "too_close_to_tell": 10}}, "all methods": {"on_each_member's_sign": {"agree": 7, "disagree": 0}, "on_each_pair's_order": {"agree": 10, "disagree": 0, "too_close_to_tell": 11}}, "HSE06-D3(BJ) against r²SCAN+rVV10": {"on_each_member's_sign": {"agree": 7, "disagree": 0}, "on_each_pair's_order": {"agree": 13, "disagree": 0, "too_close_to_tell": 8}, "mean_difference": -0.00571, "mean_absolute_difference_as_percent_of_the_mean_size": 0.9, "mean_absolute_difference_in_changes_between_members_as_percent_of_their_mean_size": 30.8}, "rev-vdW-DF2 against r²SCAN+rVV10": {"on_each_member's_sign": {"agree": 7, "disagree": 0}, "on_each_pair's_order": {"agree": 13, "disagree": 0, "too_close_to_tell": 8}, "mean_difference": -0.443, "mean_absolute_difference_as_percent_of_the_mean_size": 19.4, "mean_absolute_difference_in_changes_between_members_as_percent_of_their_mean_size": 11.5}, "RPBE against r²SCAN+rVV10": {"on_each_member's_sign": {"agree": 7, "disagree": 0}, "on_each_pair's_order": {"agree": 14, "disagree": 0, "too_close_to_tell": 7}, "mean_difference": -0.714, "mean_absolute_difference_as_percent_of_the_mean_size": 31.4, "mean_absolute_difference_in_changes_between_members_as_percent_of_their_mean_size": 16.7}, "ωB97M-V on a cluster against r²SCAN+rVV10": {"on_each_member's_sign": {"agree": 2, "disagree": 0}, "on_each_pair's_order": {"agree": 0, "disagree": 0, "too_close_to_tell": 1}, "mean_difference": 0.16, "mean_absolute_difference_as_percent_of_the_mean_size": 7.0, "mean_absolute_difference_in_changes_between_members_as_percent_of_their_mean_size": 85.7}}}, {"quantity": "the reaction energy, in eV", "methods_and_checks": [{"for": ["none", "with one B atom as the first atom's partner in its dimer"], "about": "Plane-wave PAW DFT on slabs in the DFT code, with no zero-point terms. A learned potential proposed the structures, r²SCAN+rVV10 converged them, and any other method is a single point on those. This sort of step missed our check against measurements. Against 6 measured barriers to the desorption of H₂ from Si, Ge and diamond, and of HCl and HBr from Ge, with zero-point terms added and the lowest of our mechanisms for each, r²SCAN+rVV10 was off by 0.33 eV on average (15% of their mean size), and too high in 4. On the same structures the error was 0.34 eV (15%) in HSE06-D3(BJ), 0.43 eV (19%) in rev-vdW-DF2, 0.49 eV (21%) in RPBE. Of 8 differences over 0.3 eV between those cases, r²SCAN+rVV10 had the right sign in 8, and was off by 0.63 eV (39%) on average. Most of the references rest on desorption peaks with an assumed prefactor, and are uncertain by about 15%. The largest misses, on diamond, are each for one mechanism. RPBE has no dispersion term, so can put a state that dispersion binds, as it does a large adsorbed molecule, far too high. The methods' agreement is therefore also counted without it. A value “on a cluster” is a hybrid's on the slab, corrected to the named method on a cluster that is cut from it, and so isn't independent of that hybrid's."}, {"for": ["with one As atom as the first atom's partner in its dimer", "with one C atom as the first atom's partner in its dimer", "with one Ga atom as the first atom's partner in its dimer", "with one P atom as the first atom's partner in its dimer", "with one Sb atom as the first atom's partner in its dimer", "with one Sn atom as the first atom's partner in its dimer"], "about": "Plane-wave PAW DFT on slabs in the DFT code, with no zero-point terms. A learned potential proposed the structures, r²SCAN+rVV10 converged them, and any other method is a single point on those. This sort of step missed our check against measurements. Against 6 measured barriers to the desorption of H₂ from Si, Ge and diamond, and of HCl and HBr from Ge, with zero-point terms added and the lowest of our mechanisms for each, r²SCAN+rVV10 was off by 0.33 eV on average (15% of their mean size), and too high in 4. On the same structures the error was 0.34 eV (15%) in HSE06-D3(BJ), 0.43 eV (19%) in rev-vdW-DF2, 0.49 eV (21%) in RPBE. Of 8 differences over 0.3 eV between those cases, r²SCAN+rVV10 had the right sign in 8, and was off by 0.63 eV (39%) on average. Most of the references rest on desorption peaks with an assumed prefactor, and are uncertain by about 15%. The largest misses, on diamond, are each for one mechanism. RPBE has no dispersion term, so can put a state that dispersion binds, as it does a large adsorbed molecule, far too high. The methods' agreement is therefore also counted without it."}], "members": [{"member": "none", "r²SCAN+rVV10": 2.36, "HSE06-D3(BJ)": 2.35, "rev-vdW-DF2": 1.92, "RPBE": 1.66, "ωB97M-V on a cluster": 2.46}, {"member": "with one As atom as the first atom's partner in its dimer", "r²SCAN+rVV10": 2.3, "HSE06-D3(BJ)": 2.28, "rev-vdW-DF2": 1.85, "RPBE": 1.57}, {"member": "with one B atom as the first atom's partner in its dimer", "r²SCAN+rVV10": 2.22, "HSE06-D3(BJ)": 2.27, "rev-vdW-DF2": 1.77, "RPBE": 1.51, "ωB97M-V on a cluster": 2.44}, {"member": "with one C atom as the first atom's partner in its dimer", "r²SCAN+rVV10": 2.41, "HSE06-D3(BJ)": 2.43, "rev-vdW-DF2": 1.95, "RPBE": 1.66}, {"member": "with one Ga atom as the first atom's partner in its dimer", "r²SCAN+rVV10": 2.19, "HSE06-D3(BJ)": 2.17, "rev-vdW-DF2": 1.75, "RPBE": 1.48}, {"member": "with one P atom as the first atom's partner in its dimer", "r²SCAN+rVV10": 2.25, "HSE06-D3(BJ)": 2.24, "rev-vdW-DF2": 1.82, "RPBE": 1.54}, {"member": "with one Sb atom as the first atom's partner in its dimer", "r²SCAN+rVV10": 2.33, "HSE06-D3(BJ)": 2.31, "rev-vdW-DF2": 1.88, "RPBE": 1.6}, {"member": "with one Sn atom as the first atom's partner in its dimer", "r²SCAN+rVV10": 2.29, "HSE06-D3(BJ)": 2.28, "rev-vdW-DF2": 1.85, "RPBE": 1.58}], "agreement": {"margin": 0.03, "all methods but RPBE and ωB97M-V on a cluster": {"on_each_member's_sign": {"agree": 8, "disagree": 0}, "on_each_pair's_order": {"agree": 17, "disagree": 0, "too_close_to_tell": 11}}, "all methods": {"on_each_member's_sign": {"agree": 8, "disagree": 0}, "on_each_pair's_order": {"agree": 16, "disagree": 0, "too_close_to_tell": 12}}, "HSE06-D3(BJ) against r²SCAN+rVV10": {"on_each_member's_sign": {"agree": 8, "disagree": 0}, "on_each_pair's_order": {"agree": 20, "disagree": 0, "too_close_to_tell": 8}, "mean_difference": -0.0025, "mean_absolute_difference_as_percent_of_the_mean_size": 0.9, "mean_absolute_difference_in_changes_between_members_as_percent_of_their_mean_size": 28.9}, "rev-vdW-DF2 against r²SCAN+rVV10": {"on_each_member's_sign": {"agree": 8, "disagree": 0}, "on_each_pair's_order": {"agree": 19, "disagree": 0, "too_close_to_tell": 9}, "mean_difference": -0.445, "mean_absolute_difference_as_percent_of_the_mean_size": 19.4, "mean_absolute_difference_in_changes_between_members_as_percent_of_their_mean_size": 12.0}, "RPBE against r²SCAN+rVV10": {"on_each_member's_sign": {"agree": 8, "disagree": 0}, "on_each_pair's_order": {"agree": 20, "disagree": 0, "too_close_to_tell": 8}, "mean_difference": -0.719, "mean_absolute_difference_as_percent_of_the_mean_size": 31.3, "mean_absolute_difference_in_changes_between_members_as_percent_of_their_mean_size": 20.5}, "ωB97M-V on a cluster against r²SCAN+rVV10": {"on_each_member's_sign": {"agree": 2, "disagree": 0}, "on_each_pair's_order": {"agree": 0, "disagree": 0, "too_close_to_tell": 1}, "mean_difference": 0.16, "mean_absolute_difference_as_percent_of_the_mean_size": 7.0, "mean_absolute_difference_in_changes_between_members_as_percent_of_their_mean_size": 85.7}}}]}